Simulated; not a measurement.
{"formula": "Sc3AgAl3Si2", "space_group": "P-62m", "property": "optical response and colour of a metal", "method": {"name": "r²SCAN", "program": "dft", "known_error": "In our tests on 21 metals, its reflectance near 633 nm missed the measured one by 4 percentage points in the median, but by 19 to 28 in copper, TiN and AuAl₂, and in an earlier test by 38 in VN."}, "notes": ["The spectrum is that of independent particles, without local fields or spin–orbit coupling. The free electrons' damping isn't calculated, but taken as 0.1 eV. The transitions between bands are smeared by 0.1 eV, and their lifetimes, which would smooth peaks and dips, are left out.", "A reflectance is a flat surface's at normal incidence, and the colour is that of its mirror reflection in daylight. They and ε are means over polarisations. The film is free-standing and has that mean ε, and the sunlight is AM1.5G. The sphere is far smaller than the wavelength, and a value for a range is a mean over photon energy. The dip is the lowest clear local minimum from 390 to 750 nm, and its place is only rough.", "The lowest plasmon is taken as the first energy at which ε₁ rises through zero with an ε₂ under 2, or under 5 if that zero is sharp. The strongest peak of energy loss can lie far higher. Over 8 eV ε₁ often grazes zero, so the plasmon can be many eV wide, and another zero could have counted. Its energy hasn't been tested against measurement."], "structure": {"cell": {"a": 6.679, "c": 4.073}, "sites": [["Sc", "3f", 0.4212, 0, 0], ["Ag", "1a", 0, 0, 0], ["Al", "3g", 0.7506, 0, 0.5], ["Si", "2d", "1/3", "2/3", 0.5]], "relaxed_in": "r²SCAN", "starting_structure": "a guess, made by putting other elements into another crystal's structure, and relaxing or resizing it with learned potentials"}, "values": {"unscreened_plasma_energy_of_free_electrons_eV": 3.31, "least_unscreened_plasma_energy_over_polarisations_eV": 2.25, "polarisation_of_plasmon_and_onset": "across c", "lowest_plasmon_eV": 15.36, "interband_onset_eV": null, "reflectance_percent": {"450 nm": 54, "550 nm": 53, "633 nm": 54, "650 nm": 55}, "permittivity_at_633_nm": {"ε1": 3.0, "ε2": 23}, "dip_in_reflectance": {"wavelength_nm": 390, "reflectance_percent": 47}, "interband_ε2": {"0.5 eV": 44, "0.75 eV": 29, "1 eV": 33, "1.25 eV": 26, "1.5 eV": 25, "2 eV": 22, "3 eV": 14, "5 eV": 9.4}, "colour_CIELAB": {"L*": 78, "a*": 0, "b*": -1, "C*": 1}, "sunlight_absorbed_by_an_opaque_piece_percent": 45, "daylight_through_a_10_nm_film_percent": 20, "width_of_hyperbolic_range_eV": 0.0, "absorption_of_a_small_sphere_in_water_um2_per_um3": {"400 to 700 nm": 13, "700 to 1350 nm": 4.6}, "mean_interband_ε2_from_800_to_2500_nm": 30}, "ground_state": {"method": "r²SCAN", "program": "dft", "energy_above_hull_meV_per_atom": 13, "magnetic_order": "none"}, "notes_on_the_results": {"notes": ["The free electrons' plasma energy is 3.31 eV (3.7 across c and 2.2 along c). The plasmon is given for light polarised across c, where the crystal conducts best. That polarisation's ε₁ first rises through zero at 0.76 eV, but with an ε₂ of 30 that is too damped to count as a plasmon. The lowest zero that is sharp, or has little loss, is the plasmon at 15.36 eV.", "For light polarised across c, the ε₂ of the transitions between bands is already over 1 at 0.3 eV, the lowest energy that is looked at, so no onset is given. A clear window, in which it stays under 1 just above the plasmon, is looked for only where the plasmon lies under 5 eV.", "At 633 nm, depending on the polarisation, it reflects 55% across c and 53% along c, a contrast of 2 points.", "The absorption of a small sphere of it in water has no strong, clear peak between 0.5 and 5 eV, but rises to 58 μm² per μm³ by 5 eV. The sphere's plasmon needs ε₁ near −3.5 and a small ε₂.", "From 2.42 eV to 3.83 eV, ε₁ is negative for one polarisation and positive for another, and that is the widest of several such stretches. But to count as hyperbolic it has to be larger in size than ε₂ in both, and no such range is 0.05 eV wide. Within that stretch it comes nearest at 2.80 eV, where ε is −5.0 + 19i across c and 4.1 + 16i along c."]}, "run_times": {"this_property": ["r²SCAN single point with independent-particle optics (9 atoms, 539 k-points, 62 empty bands, k·p interpolation between the k-points): 9.8 min on 4 vCPUs (AMD EPYC)."]}}